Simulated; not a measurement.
{"formula": "Sr7CaPd2O12", "space_group": "R32", "property": "Seebeck coefficient against doping and temperature", "of": {"carriers": "electrons"}, "method": {"name": "Boltzmann equation at a constant relaxation time, on r²SCAN's bands with spin–orbit coupling", "program": "The DFT code and BoltzTraP2 26.3.1", "known_error": "In our only tests with gaps over 1 eV in r²SCAN, on three oxides and TiCoSb, whose gaps reach 2.2 eV, it fell short of all 14 measured coefficients, typically by a third."}, "notes": ["BoltzTraP2 interpolated the bands from 87 k-points that symmetry leaves distinct, and misses further points near the edges by about 1 meV.", "Each mass is that of one parabolic band with as many electrons and the same conductivity or Seebeck coefficient.", "The values without an axis are for grains of all orientations side by side.", "While one sign of carrier conducts, the coefficient depends on how the relaxation time changes with energy, and not on its length. The second set of values has scattering in proportion to the density of states, which in doped crystals missed measurements by more, nearly always falling short, and sometimes had the wrong sign.", "Doping only moves the Fermi level in the static crystal's bands, which is crude at 10²¹ per cm³. Phonon drag and polarons are left out, and whether the crystal can be so doped or so heated isn't calculated.", "The remaining notes are on the crystal's structure and ground state.", "In our tests on compounds of Rh, Ir, Pd, Pt or Au with oxygen or a halogen, the gap in r²SCAN was typically 30 to 50% narrower than HSE06's, which may itself be too wide."], "caution": "Some of these results are doubtful; see the notes after them.", "values": {"net_doping_per_cm3": [1e+18, 1e+19, 1e+20, 1e+21], "seebeck_coefficient_microvolt_per_K": {"300 K": [-759, -561, -364, -174], "600 K": [-818, -620, -422, -223], "900 K": [-842, -643, -445, -245]}, "seebeck_coefficient_with_scattering_by_density_of_states_microvolt_per_K": {"300 K": [-688, -490, -297, -136], "600 K": [-789, -591, -393, -202], "900 K": [-825, -626, -428, -231]}, "seebeck_coefficient_by_axis_microvolt_per_K": {"a": {"300 K": [-749, -551, -354, -166], "600 K": [-813, -615, -416, -219], "900 K": [-838, -640, -442, -242]}, "c": {"300 K": [-782, -584, -386, -190], "600 K": [-829, -630, -432, -232], "900 K": [-848, -649, -450, -250]}}, "conductivity_over_relaxation_time_1e18_per_ohm_m_s": {"300 K": [0.0069, 0.069, 0.69, 6.4], "600 K": [0.0053, 0.052, 0.52, 5.0], "900 K": [0.0042, 0.042, 0.41, 4.0]}, "conductivity_over_relaxation_time_by_axis_1e18_per_ohm_m_s": {"a": {"300 K": [0.0073, 0.073, 0.72, 6.5], "600 K": [0.0052, 0.052, 0.52, 4.9], "900 K": [0.004, 0.04, 0.4, 3.8]}, "c": {"300 K": [0.0062, 0.062, 0.62, 6.2], "600 K": [0.0053, 0.053, 0.53, 5.2], "900 K": [0.0044, 0.044, 0.44, 4.2]}}, "fermi_level_above_the_conduction_band_bottom_eV": {"300 K": [-0.16, -0.1, -0.04, 0.03], "600 K": [-0.38, -0.26, -0.14, -0.02], "900 K": [-0.62, -0.44, -0.26, -0.08]}, "conductivity_mass_in_electron_masses": {"300 K": [4.1, 4.1, 4.1, 4.4], "600 K": [5.4, 5.4, 5.4, 5.7], "900 K": [6.8, 6.8, 6.8, 7.1]}, "seebeck_mass_in_electron_masses": {"300 K": [7.8, 7.8, 7.8, 7.6], "600 K": [6.2, 6.2, 6.2, 5.9], "900 K": [4.9, 4.9, 4.9, 4.7]}, "highest_power_factor_over_relaxation_time_1e10_W_per_m_K2_s": {"300 K": 19, "600 K": 25, "900 K": 24}, "doping_at_that_power_factor_per_cm3": {"300 K": 1e+21, "600 K": 1e+21, "900 K": 1e+21}, "seebeck_coefficient_at_that_power_factor_microvolt_per_K": {"300 K": -174, "600 K": -223, "900 K": -245}, "gap_of_these_bands_eV": 2.11}, "structure": {"cell": {"a": 9.721, "c": 11.686}, "sites": [["Sr", "3a", 0, 0, 0], ["Sr", "9d", 0.3686, 0, 0], ["Sr", "9e", 0.6336, 0, 0.5], ["Ca", "3b", 0, 0, 0.5], ["Pd", "6c", 0, 0, 0.2536], ["O", "18f", 0.0255, 0.1833, 0.1518], ["O", "18f", 0.0254, 0.8445, 0.643]], "relaxed_in": "r²SCAN", "starting_structure": "a guess, made by putting other elements into another crystal's structure, and relaxing or resizing it with learned potentials"}, "ground_state": {"method": "r²SCAN", "program": "dft", "energy_above_hull_meV_per_atom": 0, "magnetic_order": "none"}, "notes_on_the_results": {"notes": ["The bands have a gap of 2.11 eV, against a gap of 2.11 eV without spin–orbit coupling.", "Within 0.3 eV of their bottom, the conduction bands have minima at Γ (one valley, shared by 2 bands), at Γ (one valley, 0.14 eV higher) and at Γ (one valley, 0.17 eV higher).", "The highest power factor is sought among the dopings of 10¹⁷ to 10²¹ per cm³ that give the coefficient the carriers' own sign, and leave the Fermi level within 0.5 eV of the gap. At 300, 600 and 900 K it is still rising at one of those limits."]}, "run_times": {"this_property": ["r²SCAN+SOC single point with band energies, 2 runs (22 atoms, 32 k-points): 46 s (bands at 23 k-points) and 2.3 min (bands at 92 k-points) on 16 vCPUs (Intel Xeon).", "BoltzTraP2, band interpolation and Boltzmann transport (22 atoms, 36 bands, 87 irreducible k-points): 6 s on 4 vCPUs (Intel Xeon).", "BoltzTraP2, band interpolation and search for valleys (22 atoms, 36 bands, 87 irreducible k-points): 2 s on 4 vCPUs (Intel Xeon).", "Together these used 50 vCPU-minutes."]}}